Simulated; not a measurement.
{"formula": "PdSnAs", "space_group": "P2_1/c", "property": "band gap", "method": {"name": "HSE06, without phonons or spin–orbit coupling, but for the values that name the coupling", "program": "dft", "known_error": "In our tests HSE06 closed several narrow gaps, of up to 0.3 eV, and an optical one of 0.75 eV. A zero can also be false where the real crystal has a lower symmetry."}, "values": {"band_gap_eV": 0.0, "band_gap_with_spin_orbit_eV": 0.0}, "structure": {"cell": {"a": 6.652, "b": 6.51, "c": 6.594, "beta": 120.56}, "sites": [["Pd", "4e", 0.2217, 0.0108, 0.4994], ["Sn", "4e", 0.3377, 0.6344, 0.6881], ["As", "4e", 0.1583, 0.1321, 0.826]], "relaxed_in": "r²SCAN", "starting_structure": "a calculated one from the Alexandria database"}, "ground_state": {"method": "r²SCAN", "program": "dft", "energy_above_hull_meV_per_atom": 13, "band_gap_eV": 0.0, "band_gap_with_spin_orbit_eV": 0.0, "magnetic_order": "none"}, "notes_on_the_results": {"notes": ["When HSE06 is made self-consistent with spin–orbit coupling, there is still no gap."]}, "run_times": {"this_property": ["HSE06 single point with band energies (12 atoms, 64 k-points, bands at 11 k-points): 44 s on 16 vCPUs (AMD EPYC).", "r²SCAN+SOC single point with band energies (12 atoms, 5×5×5 k-mesh, with a search for the band edges over many further k-points): 32 s on 16 vCPUs (AMD EPYC).", "HSE06+SOC single point with band energies (12 atoms, 64 k-points, bands at 5 k-points): 4.5 min on 32 vCPUs (AMD EPYC).", "Together these used 2.7 vCPU-hours."]}}